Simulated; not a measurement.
{"reaction": "[Ge(OH)₆]²⁻ + C₃H₄O₄ ⇌ [Ge(C₃H₂O₄)(OH)₄]²⁻ + 2 H₂O", "what": "Exchange of hydroxide, oxide or water for C₃H₄O₄, to give Ge(IV) with 1 × malonate, at a net charge of −2", "ligand": {"name": "malonate", "as_a_neutral_molecule": "C₃H₄O₄", "SMILES_without_its_movable_protons,_and_with_its_donors_numbered": "[O-:1]C(=[O:2])CC([O-:3])=[O:4]"}, "about": "An equilibrium in water at 25 °C and infinite dilution, of the sort that decides what wet etches, cleans and polishes dissolve and keep in solution. A complex here has one central atom, and is given in its lowest form found, with whatever number of bound waters that has. Ions and ligands are crossed to fill series, so many of these species would really precipitate, polymerise or react further, or form too slowly to be seen, and none of that is considered.", "series": ["Exchange of hydroxide, oxide or water for C₃H₄O₄, to give M(IV) with 1 × malonate, at a net charge of −2", "Exchange of hydroxide, oxide or water for L, with a charge of 0, to give Ge(IV) with 1 × L, at a net charge of −2", "Exchange of hydroxide, oxide or water for C₃H₄O₄, to give Ge(IV) with n × malonate, at a net charge of −2", "Exchange of hydroxide, oxide or water for C₃H₄O₄, to give Ge(IV) with 1 × malonate, at a net charge of q"], "method": {"solvent": "There are two models of the water, both inside a continuum. The fuller one gives each solute 12 explicit outer waters, beyond any that are bound to its centre. The other has no outer waters. The continuum has no hydrogen bonds, and hydrates small or highly charged ions too weakly, so without outer waters a reaction that neutralises charge is often too favourable by many powers of ten.", "structures": "The learned potential OrbMol-v2, with a cheap continuum and corrections from DFT, searched the number of bound waters, the donors, the protons' places, the shape and the conformation. The lowest forms were then relaxed in B3LYP-D4 by PySCF, in C-PCM water with SMD's radii, with def2-SVP on H to F, def2-TZVP on heavier atoms (less the main groups' f functions), and diffuse functions on N, chalcogens and halogens. They were ranked by their free energy in ωB97M-V, the main method, less 8 kJ/mol for each bound water, which is our estimate of its gain from outer waters. The lowest was given outer waters, as were any close second and any likely form with one or two more bound waters, which may last only among outer ones. The lowest of those was then taken, by that method and the potential's vibrations, or by DFT's own where those were in doubt. It's used in every method. The model with no outer waters uses the form from which that cluster was begun, which needn't be its own lowest. Except under its clusters, a species is described below as it is with no outer waters.", "outer_waters": "The learned potential searched about 250 arrangements of the outer waters on that form, and B3LYP-D4 relaxed the whole of the likeliest cluster in which the solute keeps its protons and ligands. Its vibrations are from one-sided differences of DFT's forces, less the potential's estimate of their anharmonic error. A solute X has the chemical potential of X(H₂O)₁₂, less that of (H₂O)₁₂ at a twelfth of the liquid's concentration. One minimum so stands for the liquid's many arrangements. Bound waters may come off as it relaxes, which leaves more than 12 outer ones, and those further ones are subtracted at water's own chemical potential. The solute's conformation isn't searched again among the waters, so it may keep an inner hydrogen bond that they would really open. A free ligand, or an ion with only water's ligands, usually has the mean of two or three independent searches. Any CCSD(T) value with outer waters is ωB97M-V's, plus what CCSD(T) changes in the reaction without them, in which each proton is for this counted as H₃O⁺ less H₂O. There is none if a species has another form among the waters.", "free_energies": "All methods share the terms for nuclear motion: a rigid rotor with B3LYP-D4's unscaled harmonic vibrations, from differences of its forces, with Grimme's free-rotor entropy for modes under about 100 cm⁻¹. Small imaginary wavenumbers, which waters' nearly free turns often give, count as real. The terms include the spin's multiplicity and the symmetry number, which for a complex and its clusters is that of its donors on the nearest ideal polyhedron, halved if it's chiral and its ligand isn't. A linear complex has the whole molecule's, if that is larger. Other forms, conformers and orbital degeneracy aren't counted. Solutes are at 1 mol/L, and water is the pure liquid.", "open_forms": "Where one of the free ligand's lowest forms was closed by a hydrogen bond from an acidic OH, its open conformers were searched too, and the lowest was also given outer waters, unless it lay far higher.", "energies": "Final energies are single points by PySCF, in the def2-TZVPD basis with density fitting, in SMD's continuum of water at 25 °C, with SMD18's radii for Br and I and at least 2 Å for each metal. Elements past Kr have def2's scalar-relativistic core potentials, and there is no other relativity, no spin–orbit coupling and no counterpoise correction. The second continuum is C-PCM, with 1.2 times the van der Waals radii (1.32 Å for H, and at least 2.4 Å for metals) and no surface tensions. The values in a vacuum are on the same structures. There most ions with two or more negative charges don't bind their last electrons, which only the basis holds in. CCSD(T) is a composite estimate of its basis limit in a vacuum, with ωB97M-V's solvation energy added: Hartree–Fock in quadruple zeta, MP2's correlation extrapolated from triple and quadruple zeta (both by PySCF), and Psi4's DLPNO-CCSD(T) less its local MP2 in triple zeta, with its normal cut-offs, but for a tight one on pairs and looser ones on triples. The bases are jun-cc-pV(n+d)Z for H, B to F and Al to Cl, cc-pwCVnZ for the d block, and aug-cc-pwCVnZ less its highest diffuse shell for the heavier p block, with core potentials from Cu on. The d block's outer cores and the heavier p block's d shells are correlated, and other cores are frozen. On 14 small reactions of ours, the local approximation was 0.014 eV (0.6% of their mean size) from canonical CCSD(T) on average, and at most 0.04 eV (3%), and bound every complex a little too weakly.", "water": "With outer waters, a water molecule's chemical potential is the step from (H₂O)₁₂ to (H₂O)₁₃, by the means of about 16 searches of each. Without them, it's that of one molecule in the continuum, at 55.34 mol/L.", "properties": "Charges, spins and Wiberg's bond orders are of ωB97M-V's orbitals in SMD, in intrinsic atomic orbitals that are built on the free atoms' Hartree–Fock orbitals. The frontier levels are that calculation's too, where the lowest empty one is often a diffuse state, and the dipole is about the centre of mass.", "tests": "Of 464 species that were searched again with twice the starts, 13 came out over 14 kJ/mol lower with outer waters, which is 2.5 powers of ten in a constant, and 13 as much higher. The largest fall was 25 kJ/mol. Of 925 searches of outer waters on ions that had several, 1 ended over 25 kJ/mol above their middle one, or the lower of two. Such a stray is left out, but wouldn't be noticed in a complex with a ligand, which nearly always has only one. In 189 reactions with no outer waters, ωB97M-V/def2-QZVPPD was 2.9 kJ/mol from the main method on average (4.2% of their free energies' mean size). In 189 reactions with no outer waters, ωB97M-V by Psi4 was 0.9 kJ/mol from the main method on average (1.3% of their free energies' mean size).", "runs": "The runs below include those on rival forms, whose warnings needn't apply to the forms that are used."}, "doubts": ["Some of these results are doubtful; see the notes after them."], "results": [{"model": "with 12 outer waters", "equation": "[Ge(OH)₆]²⁻ + C₃H₄O₄ ⇌ [Ge(C₃H₂O₄)(OH)₄]²⁻ + 2 H₂O", "known_error": "We found too few measured constants of this sort to check it. As a rough guide, this is the check of our binding constants. Against 553 binding constants that were measured, or follow from measured constants, ωB97M-V's values with 12 outer waters were 2.5 powers of ten off on average (50% of their mean size), with a mean error of +1.8.", "scatter": "Independent searches of one solute's outer waters scatter by about 6 kJ/mol, which here is a standard deviation of about 1.3 in the value.", "log₁₀ K of exchange": {"ωB97M-V": 11.7, "PBE0-D3(BJ)": 11.6, "r²SCAN-D4": 8.6, "CCSD(T)": 15.2}, "agreement": "The 4 methods agree in sign, and span 6.6, or 56% of ωB97M-V's value. They share the structures and the model of the water, whose errors aren't in that spread."}, {"model": "with no outer waters", "equation": "[Ge(OH)₆]²⁻ + C₃H₄O₄ ⇌ [Ge(C₃H₂O₄)(OH)₄]²⁻ + 2 H₂O", "known_error": "We found too few measured constants of this sort to check it. As a rough guide, this is the check of our binding constants. Against 553 binding constants that were measured, or follow from measured constants, ωB97M-V's values with no outer waters were 9.3 powers of ten off on average (185% of their mean size), with a mean error of +9.3.", "log₁₀ K of exchange": {"ωB97M-V": 20.2, "PBE0-D3(BJ)": 22.2, "r²SCAN-D4": 20.6, "LC-ωPBE-D3(BJ)": 21.6, "CCSD(T)": 23.6}, "agreement": "The 5 methods agree in sign, and span 3.4, or 17% of ωB97M-V's value. They share the structures and the model of the water, whose errors aren't in that spread.", "in_another_continuum": {"ωB97M-V in C-PCM": 25.3}}], "free_energy's_parts_kJ_per_mol": {"ωB97M-V energy in a vacuum": -268.3, "ωB97M-V SMD solvation": 165.2, "B3LYP-D4 nuclear motion, with spin and symmetry": -12.0, "total with no outer waters": -115.1, "ωB97M-V change to the model with outer waters": 48.1, "total with 12 outer waters": -67.1}, "species": [{"species": "[Ge(OH)₆]²⁻", "spin": "singlet", "coordination_number": 6, "shape": "octahedral", "bonds_to_the_centre": [{"donor": "OH", "B3LYP-D4_lengths_Å": [1.923, 1.923, 1.924, 1.924, 1.924, 1.924], "ωB97M-V_bond_orders": [0.54, 0.54, 0.54, 0.54, 0.54, 0.54]}], "ωB97M-V_charges_e": {"Ge": 1.64, "OH, on average": -0.61}, "most_positive_proton": {"on": "O", "ωB97M-V_charge_e": 0.369, "B3LYP-D4_bond_length_Å": 0.968}, "ωB97M-V_levels_eV": {"highest filled": -9.726, "lowest empty": 0.835}, "ωB97M-V_dipole_D": 0.03, "ωB97M-V_SMD_solvation_energy_kJ_per_mol": -951.3, "CCSD_T1_diagnostic": 0.0153, "B3LYP-D4_zero_point_energy_kJ_per_mol": 206.8, "B3LYP-D4_symmetric_stretch_of_the_bonds_to_the_centre_cm⁻¹": 544, "symmetry_number": 24, "searched": {"relaxations by the learned potential": 264, "constitutions ranked by DFT": 7, "forms that DFT began to relax": 6}, "its_clusters_with_outer_waters": [{"hydrogen_bonds_given_to_the_outer_waters": 4, "hydrogen_bonds_taken_from_them": 10, "ωB97M-V_charge_on_them_e": -0.78, "B3LYP-D4_bonds_to_the_centre_Å": {"OH": [1.905, 1.908, 1.915, 1.922, 1.926, 1.935]}, "ωB97M-V_chemical_potential_less_that_with_no_outer_waters_kJ_per_mol": -42.0}, {"hydrogen_bonds_given_to_the_outer_waters": 4, "hydrogen_bonds_taken_from_them": 10, "ωB97M-V_charge_on_them_e": -0.8, "B3LYP-D4_bonds_to_the_centre_Å": {"OH": [1.906, 1.907, 1.912, 1.922, 1.925, 1.933]}, "ωB97M-V_chemical_potential_less_that_with_no_outer_waters_kJ_per_mol": -44.6}, {"hydrogen_bonds_given_to_the_outer_waters": 2, "hydrogen_bonds_taken_from_them": 10, "ωB97M-V_charge_on_them_e": -0.8, "B3LYP-D4_bonds_to_the_centre_Å": {"OH": [1.903, 1.911, 1.911, 1.919, 1.929, 1.93]}, "ωB97M-V_chemical_potential_less_that_with_no_outer_waters_kJ_per_mol": -47.6}]}, {"species": "C₃H₄O₄", "spin": "singlet", "the_ligands'_movable_protons_are_on": {"carboxyl O": 2}, "most_positive_proton": {"on": "O", "ωB97M-V_charge_e": 0.434, "B3LYP-D4_bond_length_Å": 0.977}, "ωB97M-V_most_negative_donor's_charge_e": -0.59, "ωB97M-V_levels_eV": {"highest filled": -10.992, "lowest empty": 0.852}, "ωB97M-V_dipole_D": 4.01, "ωB97M-V_SMD_solvation_energy_kJ_per_mol": -56.5, "CCSD_T1_diagnostic": 0.0157, "B3LYP-D4_zero_point_energy_kJ_per_mol": 200.4, "symmetry_number": 1, "searched": {"relaxations by the learned potential": 352, "constitutions ranked by DFT": 2, "forms that DFT began to relax": 8}, "other_forms": [{"form": "C₃H₄O₄", "spin": "singlet", "the_ligands'_movable_protons_are_on": {"carboxyl O": 2}, "conformation": "closed by a hydrogen bond from an acidic OH to another of its oxygens", "free_energy_above_it_with_no_outer_waters_kJ_per_mol": {"ωB97M-V": -3.6, "PBE0-D3(BJ)": -7.9, "r²SCAN-D4": -8.0, "LC-ωPBE-D3(BJ)": -5.3}}], "forms_compared_with_outer_waters": {"about": "Each is from its own search, and as DFT left it. Their free energies are by ωB97M-V and the learned potential's vibrations, and are unsure by about 10 kJ/mol. ", "forms": [{"form": "C₃H₄O₄", "spin": "singlet", "the_ligands'_movable_protons_are_on": {"carboxyl O": 2}, "free_energy_kJ_per_mol": 0}, {"form": "C₃H₄O₄", "spin": "singlet", "the_ligands'_movable_protons_are_on": {"carboxyl O": 2}, "conformation": "closed by a hydrogen bond from an acidic OH to another of its oxygens", "free_energy_kJ_per_mol": 7}]}, "its_clusters_with_outer_waters": [{"hydrogen_bonds_given_to_the_outer_waters": 2, "hydrogen_bonds_taken_from_them": 4, "ωB97M-V_charge_on_them_e": 0.11, "ωB97M-V_chemical_potential_less_that_with_no_outer_waters_kJ_per_mol": 4.6}, {"hydrogen_bonds_given_to_the_outer_waters": 2, "hydrogen_bonds_taken_from_them": 5, "ωB97M-V_charge_on_them_e": 0.05, "ωB97M-V_chemical_potential_less_that_with_no_outer_waters_kJ_per_mol": -3.6}, {"hydrogen_bonds_given_to_the_outer_waters": 2, "hydrogen_bonds_taken_from_them": 3, "ωB97M-V_charge_on_them_e": 0.13, "ωB97M-V_chemical_potential_less_that_with_no_outer_waters_kJ_per_mol": 4.9}]}, {"species": "[Ge(C₃H₂O₄)(OH)₄]²⁻", "spin": "singlet", "coordination_number": 5, "shape": "trigonal bipyramidal", "opposite_each_other": ["OH and carboxyl O of C₃H₂O₄"], "bonds_to_the_centre": [{"donor": "carboxyl O of C₃H₂O₄", "B3LYP-D4_lengths_Å": [2.149], "ωB97M-V_bond_orders": [0.32]}, {"donor": "OH", "B3LYP-D4_lengths_Å": [1.79, 1.798, 1.807, 1.837], "ωB97M-V_bond_orders": [0.75, 0.73, 0.71, 0.65]}], "ωB97M-V_charges_e": {"Ge": 1.71, "C₃H₂O₄": -1.6, "OH, on average": -0.53}, "most_positive_proton": {"on": "O", "ωB97M-V_charge_e": 0.402, "B3LYP-D4_bond_length_Å": 0.97}, "ωB97M-V_levels_eV": {"highest filled": -9.537, "lowest empty": 0.822}, "ωB97M-V_dipole_D": 10.8, "ωB97M-V_SMD_solvation_energy_kJ_per_mol": -781.0, "CCSD_T1_diagnostic": 0.0158, "B3LYP-D4_zero_point_energy_kJ_per_mol": 286.9, "symmetry_number": 3, "searched": {"relaxations by the learned potential": 440, "constitutions ranked by DFT": 30, "forms that DFT began to relax": 9}, "B3LYP-D4_harmonic_wavenumbers_cm⁻¹": "32 54 83 110 120 129 136 174 195 206 250 265 289 302 336 360 422 461 579 588 622 636 662 682 686 703 720 807 894 919 935 970 983 1128 1168 1173 1265 1356 1409 1445 1570 1589 3068 3135 3366 3382 3789 3811", "B3LYP-D4_atoms_Å": "Ge 0.000 0.000 0.000; O 1.518 0.809 -1.288; C 2.589 1.398 -0.893; O 3.227 1.063 0.130; C 3.022 2.593 -1.711; C 2.150 3.840 -1.434; O 2.551 4.920 -1.936; O 1.102 3.711 -0.739; H 2.923 2.363 -2.784; H 4.071 2.848 -1.509; O 1.300 -0.605 1.085; O -0.407 -0.963 -1.474; O -0.545 1.697 0.166; O -1.421 -0.628 0.980; H 0.097 2.344 -0.219; H 2.139 -0.141 0.851; H -1.432 -1.595 1.005; H 0.254 -0.795 -2.163", "its_clusters_with_outer_waters": [{"hydrogen_bonds_given_to_the_outer_waters": 2, "hydrogen_bonds_taken_from_them": 9, "ωB97M-V_charge_on_them_e": -0.49, "B3LYP-D4_bonds_to_the_centre_Å": {"carboxyl O of C₃H₂O₄": [2.219], "OH": [1.781, 1.79, 1.799, 1.834]}, "ωB97M-V_chemical_potential_less_that_with_no_outer_waters_kJ_per_mol": -12.8}], "the_first_cluster's_B3LYP-D4_atoms_Å": "Ge 0.000 0.000 0.000; O 1.678 0.794 -1.216; C 2.825 1.124 -0.752; O 3.404 0.493 0.163; C 3.443 2.379 -1.331; C 2.665 3.629 -0.911; O 2.961 4.716 -1.498; O 1.789 3.529 -0.016; H 3.442 2.326 -2.430; H 4.485 2.493 -0.998; O 1.228 -0.884 0.973; O -0.540 -0.733 -1.541; O -0.249 1.720 0.387; O -1.466 -0.542 0.958; H 0.531 2.278 0.172; H 2.131 -0.542 0.749; H -1.968 -1.238 0.493; H 0.030 -0.615 -2.338; O 5.366 4.973 -2.818; H 5.392 5.901 -3.092; H 4.501 4.874 -2.353; O -2.619 -2.413 -1.024; H -1.899 -1.860 -1.410; H -3.439 -2.032 -1.373; O -2.244 4.193 1.937; H -2.455 3.250 1.770; H -1.642 4.474 1.216; O 1.872 4.452 -4.074; H 2.303 4.646 -3.213; H 1.251 5.184 -4.209; O 1.394 6.964 -1.181; H 1.966 6.162 -1.280; H 1.255 7.282 -2.085; O 4.130 2.121 2.370; H 3.962 1.563 1.584; H 3.235 2.280 2.745; O 0.415 2.185 -3.270; H 0.879 1.839 -2.475; H 0.939 2.961 -3.571; O -3.141 1.498 1.676; H -2.528 0.760 1.427; H -3.525 1.228 2.524; O 0.896 -0.211 3.609; H 1.032 -0.515 2.677; H 1.565 -0.682 4.128; O 0.715 -0.424 -4.002; H 0.066 -0.725 -4.655; H 0.612 0.559 -3.967; O -0.469 5.082 -0.094; H -0.106 5.921 -0.441; H 0.337 4.516 -0.043; O 1.538 2.457 3.401; H 1.280 1.511 3.531; H 1.519 2.846 4.288"}], "notes_on_the_results": {"doubts": ["[Ge(C₃H₂O₄)(OH)₄]²⁻: Other clusters with outer waters were dropped as DFT relaxed them (in 2 attempts, a ligand came off the centre), so any that lasted may be untypical."]}, "run_times": ["a search by a learned potential (OrbMol-v2, with a cheap continuum), with single points by B3LYP-D4 in C-PCM water in PySCF, 3 runs (3 to 13 atoms): 18 to 197 s each on 8 vCPUs (AMD EPYC).", "relaxation of the likeliest forms by B3LYP-D4 in C-PCM water, in PySCF, 3 runs (13 to 21 atoms): 127 to 634 s each on 8 vCPUs (Intel Xeon).", "a search by a learned potential (OrbMol-v2, with a cheap continuum), with single points and forces by B3LYP-D4 in C-PCM water in PySCF, 2 runs (11 to 13 atoms): 103 to 156 s each on 8 vCPUs (AMD EPYC, Intel Xeon).", "relaxation of the likeliest forms by B3LYP-D4 in C-PCM water, in PySCF, 3 runs (3 to 11 atoms): 17 to 144 s each on 4 vCPUs (AMD EPYC).", "vibrations by B3LYP-D4 in C-PCM water, in PySCF, 3 runs (3 to 11 atoms): 5 to 209 s each on 4 vCPUs (AMD EPYC).", "def2-TZVPD single points in PySCF, in four functionals in SMD water, and in ωB97M-V also in C-PCM and a vacuum, 12 runs (3 to 18 atoms): 11 to 692 s each on 4 vCPUs (AMD EPYC, Intel Xeon).", "vibrations by B3LYP-D4 in C-PCM water, in PySCF, 2 runs (13 to 18 atoms): 119 to 391 s each on 16 vCPUs (AMD EPYC, Intel Xeon).", "a search of outer waters by a learned potential (OrbMol-v2, with a cheap continuum), 10 runs (47 to 54 atoms): 768 to 1,184 s each on 32 vCPUs (AMD EPYC).", "relaxation with outer waters by B3LYP-D4 in C-PCM water, in PySCF, 10 runs (47 to 54 atoms): 398 to 2,296 s each on 16 vCPUs (AMD EPYC, Intel Xeon).", "vibrations with outer waters by B3LYP-D4 in C-PCM water, in PySCF, 12 runs (47 to 54 atoms): 1,299 to 2,318 s each on 32 vCPUs (AMD EPYC, Intel Xeon).", "def2-TZVPD single points in PySCF, in three functionals in SMD water, 9 runs (47 to 49 atoms): 655 to 1,094 s each on 16 vCPUs (AMD EPYC, Intel Xeon).", "a search by a learned potential (OrbMol-v2, with a cheap continuum), with single points and forces by B3LYP-D4 in C-PCM water in PySCF, 2 runs (21 atoms): 242 to 446 s each on 16 vCPUs (AMD EPYC).", "a search for forms with more bound waters by a learned potential (OrbMol-v2, with a cheap continuum), with single points by B3LYP-D4 in C-PCM water in PySCF (21 atoms): 63 s on 8 vCPUs (AMD EPYC).", "def2-TZVPD single points in PySCF, in three functionals in SMD water (54 atoms): 877 s on 32 vCPUs (AMD EPYC)."]}